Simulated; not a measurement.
{"formula": "HfZr2Ni4Si4", "space_group": "Immm", "property": "optical response and colour of a metal", "method": {"name": "r²SCAN", "program": "dft", "known_error": "In our tests on 21 metals, its reflectance near 633 nm missed the measured one by 4 percentage points in the median, but by 19 to 28 in copper, TiN and AuAl₂, and in an earlier test by 38 in VN."}, "notes": ["The spectrum is that of independent particles, without local fields or spin–orbit coupling. The free electrons' damping isn't calculated, but taken as 0.1 eV. The transitions between bands are smeared by 0.1 eV, and their lifetimes, which would smooth peaks and dips, are left out.", "A reflectance is a flat surface's at normal incidence, and the colour is that of its mirror reflection in daylight. They and ε are means over polarisations. The film is free-standing and has that mean ε, and the sunlight is AM1.5G. The sphere is far smaller than the wavelength, and a value for a range is a mean over photon energy.", "The lowest plasmon is taken as the first energy at which ε₁ rises through zero with an ε₂ under 2, or under 5 if that zero is sharp. The strongest peak of energy loss can lie far higher. Over 8 eV ε₁ often grazes zero, so the plasmon can be many eV wide, and another zero could have counted. Its energy hasn't been tested against measurement."], "structure": {"cell": {"a": 3.853, "b": 6.34, "c": 12.659}, "sites": [["Hf", "2a", 0, 0, 0], ["Zr", "4j", 0.5, 0, 0.3734], ["Ni", "8l", 0, 0.3015, 0.3237], ["Si", "4h", 0, 0.1958, 0.5], ["Si", "4i", 0, 0, 0.2135]], "relaxed_in": "r²SCAN", "starting_structure": "a calculated one from the Open Quantum Materials Database"}, "values": {"unscreened_plasma_energy_of_free_electrons_eV": 2.04, "least_unscreened_plasma_energy_over_polarisations_eV": 1.28, "polarisation_of_plasmon_and_onset": "along a", "lowest_plasmon_eV": 19.31, "interband_onset_eV": null, "reflectance_percent": {"450 nm": 47, "550 nm": 48, "633 nm": 51, "650 nm": 52}, "permittivity_at_633_nm": {"ε1": 4.0, "ε2": 21}, "interband_ε2": {"0.5 eV": 53, "0.75 eV": 34, "1 eV": 30, "1.25 eV": 29, "1.5 eV": 28, "2 eV": 20, "3 eV": 15, "5 eV": 10}, "colour_CIELAB": {"L*": 75, "a*": 1, "b*": 2, "C*": 2}, "sunlight_absorbed_by_an_opaque_piece_percent": 47, "daylight_through_a_10_nm_film_percent": 24, "width_of_hyperbolic_range_eV": 0.0, "absorption_of_a_small_sphere_in_water_um2_per_um3": {"400 to 700 nm": 13, "700 to 1350 nm": 4.4}, "mean_interband_ε2_from_800_to_2500_nm": 32}, "ground_state": {"method": "r²SCAN", "program": "dft", "energy_above_hull_meV_per_atom": 23, "magnetic_order": "none"}, "notes_on_the_results": {"notes": ["The free electrons' plasma energy is 2.04 eV (2.4 along a, 2.2 along b and 1.3 along c). The plasmon is given for light polarised along a, where the crystal conducts best. That polarisation's ε₁ first rises through zero at 0.34 eV, but with an ε₂ of 62 that is too damped to count as a plasmon. The lowest zero that is sharp, or has little loss, is the plasmon at 19.31 eV.", "For light polarised along a, the ε₂ of the transitions between bands is already over 1 at 0.3 eV, the lowest energy that is looked at, so no onset is given. A clear window, in which it stays under 1 just above the plasmon, is looked for only where the plasmon lies under 5 eV.", "At 633 nm, depending on the polarisation, it reflects 50% along a, 54% along b and 51% along c, a contrast of 4 points.", "The absorption of a small sphere of it in water has no strong, clear peak between 0.5 and 5 eV, but rises to 44 μm² per μm³ by 5 eV. The sphere's plasmon needs ε₁ near −3.5 and a small ε₂.", "From 5.94 eV to 6.45 eV, ε₁ is negative for one polarisation and positive for another, and that is the widest of several such stretches. But to count as hyperbolic it has to be larger in size than ε₂ in both, and no such range is 0.05 eV wide. Within that stretch it comes nearest at 6.13 eV, where ε is −1.1 + 9.0i along a, 1.1 + 8.9i along b and −0.11 + 8.0i along c."]}, "run_times": {"this_property": ["r²SCAN single point with independent-particle optics (11 atoms, 432 k-points, 154 bands, k·p interpolation between the k-points): 3.0 min on 4 vCPUs (AMD EPYC)."]}}